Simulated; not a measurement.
{"formula": "AuNbS2", "space_group": "P-6m2", "property": "surface energy and work function", "of": {"face": "(1 0 -1 1)", "terminations": ["Au, with S at 0.82 Å beneath it as cut", "Nb, with S at 0.36 Å beneath it as cut"]}, "method": {"name": "r²SCAN on a slab", "program": "dft", "known_error": "In our r²SCAN tests, work functions were 0.2 eV too low on average and up to 0.7 (37 faces of 16 crystals), and five elements' mean surface energies within 21% of measurement; compounds' are untested."}, "notes": ["The surface stress is rough: in our test on one face of a metal, it went from 0.8 to 1.9 N/m with the mesh and the thickness.", "The cut breaks 7.2 Nb–Nb (3.35 Å), 7.2 Nb–S (2.47 Å) and 3.6 Au–S (2.32 Å) bonds per nm², for the two new faces together.", "The slab's two sides differ, so its energy and stress are their means, and any pair of numbers is in the order of the terminations.", "The slab is bare and stoichiometric. A learned potential (PET-OMat) chose its cut and starting positions, from which r²SCAN relaxed it, with its middle held. A reconstruction may have been missed, and no other thickness was tried.", "The values leave out spin–orbit coupling."], "caution": "The crystal's structure or ground state is in some doubt; see the notes after the results.", "structure": {"cell": {"a": 3.351, "c": 7.725}, "sites": [["Au", "1a", 0, 0, 0], ["Nb", "1d", "1/3", "2/3", 0.5], ["S", "2g", 0, 0, 0.3006]], "relaxed_in": "r²SCAN", "starting_structure": "a calculated one, made by putting other elements into a structure from the Materials Project or the Crystallography Open Database and relaxing it with the learned potential PET-OMat", "slab": {"atoms": 24, "thickness_A": 16.3, "surface_cell": {"a": 3.35, "b": 8.42, "gamma": 78.5}}}, "values": {"mean_surface_energy_J_per_m2": 1.27, "work_function_eV": [5.37, 3.83], "mean_tensile_surface_stress_averaged_over_directions_N_per_m": 0.7, "outer_atoms_move_out_from_slab_middle_A": [{"Au": -0.94}, {"Nb": -0.24}]}, "ground_state": {"method": "r²SCAN", "program": "dft", "energy_above_hull_meV_per_atom": 0, "magnetic_order": "none"}, "notes_on_the_results": {"notes": ["Another cut of this face gives 1.11 J/m², as the mean of its two sides.", "The remaining notes are on the crystal's structure and ground state.", "The ground state's bands, in r²SCAN, touch or overlap only slightly, and that functional can close a real gap."]}, "run_times": {"this_property": ["The learned potential PET-OMat, first guess at the structure, which DFT may not use (4 atoms): 8 s on 4 vCPUs (AMD EPYC).", "The learned potential PET-OMat, screening and relaxations of candidate slabs, 3 runs (at most 112 atoms): from 30 s (1 face) to 4.7 min (12 faces) on 16 vCPUs, summing to 6.3 min.", "r²SCAN relaxation in a fixed cell, 4 runs (cell with vacuum): from 25 s (20 atoms, 55 k-points, 6 steps) to 8.4 min (48 atoms, 30 k-points, 24 steps) on 16 vCPUs, summing to 10 min.", "r²SCAN single point, 6 runs: from 30 s (16 atoms, 170 k-points, cell with vacuum) to 2.7 min (48 atoms, 63 k-points, cell with vacuum) on 16 vCPUs, summing to 6.2 min.", "r²SCAN single point, 2 runs (4 atoms): 30 s (2,737 k-points) and 51 s (2,856 k-points) on 4 vCPUs (AMD EPYC).", "Together these used 6.2 vCPU-hours.", "These runs were for 4 cuts of its faces together."]}}